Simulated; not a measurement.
{"formula": "AgCuNiF6", "space_group": "P-31c", "property": "band gap and magnetic moments under pressure", "method": {"name": "r²SCAN+U (U = 2.4 eV on Ni), from cells of slightly less and more volume with the shape and atoms relaxed, at 0 K", "program": "dft", "known_error": "In our tests of r²SCAN on nine mostly stiff crystals without moments, the gap's dE/d ln V was on average 1.0 eV from the measured one and its dE/dP 7 meV per GPa, though a soft crystal's error per GPa can be many times that, and those tests say nothing of a magnet's slopes."}, "notes": ["The remaining notes are on the crystal's structure and ground state.", "r²SCAN+U can choose the wrong magnetic order, or give one to a crystal that really has none."], "caution": "The crystal's structure or ground state is in some doubt; see the notes after the results.", "values": {"gap_slope_with_pressure_meV_per_GPa": -28.2, "gap_slope_with_log_volume_eV": 1.82, "least_direct_gap_slope_with_log_volume_eV": 1.83, "log_moment_slope_with_log_volume": 0.38, "hydrostatic_bulk_modulus_GPa": 64.8}, "structure": {"cell": {"a": 5.161, "c": 9.951}, "sites": [["Ag", "2b", 0, 0, 0], ["Cu", "2c", "1/3", "2/3", 0.25], ["Ni", "2d", "2/3", "1/3", 0.25], ["F", "12i", 0.0119, 0.3659, 0.1432]], "relaxed_in": "r²SCAN+U (U = 2.4 eV on Ni)", "starting_structure": "a calculated one from the Alexandria database"}, "ground_state": {"method": "r²SCAN+U", "program": "dft", "energy_above_hull_meV_per_atom": 17, "band_gap_eV": 0.43, "magnetic_order": "antiferromagnetic"}, "notes_on_the_results": {"notes": ["With 2% less and more volume (steps of 0.02 in ln V), and the shape and atoms relaxed, in the same magnetic order, the pressure changes by +1.37 and −1.23 GPa, which is a bulk modulus of 64.8 GPa. Each 1% of volume changes a by 0.12% and c by 0.76%.", "The r²SCAN+U gap changes by −35 meV when squeezed and by +38 meV when stretched, so dE/d ln V is 1.82 eV and dE/dP is −28.2 meV per GPa.", "The gap stays direct, so the least direct gap has nearly the same slope.", "The integral of the spin density's size, which is 0.42 μB per atom, changes by −0.77% when squeezed and by +0.77% when stretched, so d ln m/d ln V is 0.38.", "The remaining notes are on the crystal's structure and ground state.", "The crystal has moments on Cu, which has no U, and in our tests on such compounds the gap in r²SCAN+U was typically a third of HSE06's."]}, "run_times": {"this_property": ["r²SCAN+U relaxation in a fixed cell, 5 runs (18 atoms, 196 k-points, spin-polarised): from 22 s (2 steps) to 47 s (4 steps) on 16 vCPUs (AMD EPYC), summing to 2.7 min.", "r²SCAN+U single point with band energies, 3 runs (18 atoms, 196 k-points, bands at 32 k-points, spin-polarised): 22 to 24 s each on 16 vCPUs (AMD EPYC), summing to 69 s.", "Together these used 62 vCPU-minutes."]}}